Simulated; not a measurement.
{"formula": "Nd4Bi3", "space_group": "I-43d", "property": "magnetic moments under pressure", "method": {"name": "r²SCAN+rVV10, from cells of slightly less and more volume with the shape and atoms relaxed, at 0 K", "program": "our DFT code", "known_error": "In our tests of r²SCAN on three strongly magnetic metals, the net moment's fall with pressure was within 12% of the measured one in two of them, but three times too small in YFe₂, and in 29 crystals whose d ln m/d ln V was 1 or more, another meta-GGA found no magnetic order in half, and typically differed by a factor of two in the rest; none of those tests used our PAW files with 4f in the core."}, "notes": ["The values leave out spin–orbit coupling.", "The remaining notes are on the crystal's structure and ground state.", "Nd is calculated as trivalent, with its 4f electrons held in the core, so their moment and levels are left out. Its PAW file is pslibrary's, regenerated with an added f projector that was set by agreement with VASP.", "The ground state's values with spin–orbit coupling are our DFT code's without it, plus the changes that VASP finds in r²SCAN, since our DFT code can't add it with our PAW files that hold 4f electrons in the core."], "caution": "The crystal's structure or ground state is in some doubt; see the notes after the results.", "values": {"log_moment_slope_with_log_volume": 3.86, "hydrostatic_bulk_modulus_GPa": 57.2}, "structure": {"cell": {"a": 9.638}, "sites": [["Nd", "16c", 0.0712, 0.0712, 0.0712], ["Bi", "12a", 0.375, 0, 0.25]], "relaxed_in": "r²SCAN+rVV10", "starting_structure": "a calculated one from the Materials Project"}, "ground_state": {"method": "r²SCAN+rVV10", "program": "our DFT code", "energy_above_hull_meV_per_atom": 26, "magnetic_order_without_4f_moments": "ferromagnetic"}, "notes_on_the_results": {"notes": ["With 2% less and more volume (steps of 0.02 in ln V), and the shape and atoms relaxed, in the same magnetic order, the pressure changes by +1.18 and −1.11 GPa, which is a bulk modulus of 57.2 GPa.", "The integral of the spin density's size, which is 0.38 μB per atom, changes by −9.49% when squeezed and by +5.93% when stretched, so d ln m/d ln V is 3.86. The net moment changes by −0.226 and +0.136 μB per formula unit.", "The remaining notes are on the crystal's structure and ground state.", "DFT often gives a metal weak moments, outside its 4f shells, that the real one lacks, so this one's may not be real."]}, "run_times": {"this_property": ["Our DFT code, r²SCAN+rVV10 relaxation in a fixed cell, 3 runs (14 atoms, 6×6×6 k-mesh, spin-polarised): from 70 s (1 step) to 1.8 min (3 steps) on 16 vCPUs (AMD EPYC), summing to 4.3 min."]}}